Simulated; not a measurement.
{"formula": "PbCd2NpO6", "space_group": "R3", "property": "effective masses", "method": {"name": "r²SCAN without spin–orbit coupling or phonons, as the bare bands' conductivity masses, averaged over each edge's carriers at 300 K", "program": "The DFT code and BoltzTraP2 26.3.1"}, "notes": ["A carrier's mass is the harmonic mean over directions.", "The distance to the next band is the least at one k-point, among the states within 0.1 eV of the edge.", "The masses are averaged over magnetic domains.", "The moments are held in their order, which a real crystal may have lost at 300 K. Another order, even of nearly the same energy, can halve or double a heavy mass.", "In reality an actinide's 5f bands are much changed by spin–orbit coupling and by correlation, which are left out, so the figures for any edge that is made of them are only a rough guide.", "The remaining notes are on the crystal's structure and ground state.", "A partly filled 5f shell has several states in r²SCAN, and a calculation can end in one that is up to 0.1 eV per atom above the lowest, with another gap and another ranking of the magnetic orders.", "The ground state's moments on neptunium are the spins alone, without the orbital moments that spin–orbit coupling brings. The real moments on neptunium, and their order, may be quite different, or they may vanish.", "r²SCAN puts the filled 5f levels of neptunium too high and the empty ones too low, so the real gap may be much wider than r²SCAN's, as it was by 1.5 to 2 eV in our tests of three dioxides.", "With spin–orbit coupling a gap in r²SCAN is usually too narrow, so it needn't be nearer the real one than the gap without.", "r²SCAN can choose the wrong magnetic order, or give one to a crystal that really has none."], "caution": "Some of these results are doubtful; see the notes after them.", "structure": {"cell": {"a": 5.792, "c": 15.592}, "sites": [["Pb", "3a", 0, 0, 0], ["Cd", "3a", 0, 0, 0.2118], ["Cd", "3a", 0, 0, 0.7259], ["Np", "3a", 0, 0, 0.5154], ["O", "9b", 0.0318, 0.3511, 0.1135], ["O", "9b", 0.0609, 0.6782, 0.2667]], "relaxed_in": "r²SCAN", "starting_structure": "a calculated one from the Alexandria database"}, "values": {"electron_mass_mₑ": 6.2, "electron_masses_by_direction_mₑ": {"in the ab plane": 5.1, "along c": 11}, "electron_density_of_states_mass_mₑ": 6.8, "effective_density_of_conduction_states_at_300_K_per_cm3": 4.5e+20, "distance_to_the_next_conduction_band_of_its_spin_eV": 0.04, "hole_mass_mₑ": 5.5, "hole_masses_by_direction_mₑ": {"in the ab plane": 7.2, "along c": 3.7}, "hole_density_of_states_mass_mₑ": 11, "effective_density_of_valence_states_at_300_K_per_cm3": 9.1e+20, "distance_to_the_next_valence_band_of_its_spin_eV": 0.01}, "ground_state": {"method": "r²SCAN", "program": "dft", "energy_above_hull_meV_per_atom": 52, "magnetic_order": "antiferromagnetic"}, "notes_on_the_results": {"notes": ["The magnetic cell is twice as large as the crystal's primitive cell. That folds the bands, so the next band can be the same one, brought from another wavevector."], "on_the_method": {"known_error": "We have no test on magnets or on bands as narrow as its electrons' and holes', whose masses depend strongly on the functional, and whose real carriers often hop as small polarons."}}, "run_times": {"this_property": ["r²SCAN single point with band energies, 6 runs (20 atoms, 200 k-points, spin-polarised): from 3.8 min (bands at 217 k-points) to 8.2 min (bands at 320 k-points) on 16 vCPUs (Intel Xeon), summing to 31 min.", "BoltzTraP2, band interpolation and Boltzmann transport (20 atoms, 20 bands, 571 irreducible k-points): 10 s on 4 vCPUs (AMD EPYC).", "Together these used 8.4 vCPU-hours."]}}